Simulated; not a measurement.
{"formula": "Sc6IrGe2", "space_group": "P-62m", "property": "magnetic ground state among collinear orders", "method": {"name": "r²SCAN", "program": "dft", "known_error": "On metals with no moment on V to Ni or in an f shell in our tests, it told rightly whether a magnet has a net moment or is an antiferromagnet in 4 of 7, gave moments to 7 of 18 that have no magnetic order, and made weak magnets' moments several times too large. Its competing phases and elements may have used any of our builds. Put on one zero, their energies agreed within 0.13 meV per atom in nine of ten, but about one magnetic run in fifty ended in another state."}, "notes": ["The moments are spins alone, and a site's is that within a sphere whose radius is about 0.4 of its atom's shortest bond.", "A label such as Sc1 counts that element's sites, in the structure's order.", "The values with spin–orbit coupling rest on a further run, with no atom moved and the spins started along c. All the others leave it out.", "The polarisation is averaged over about 0.1 eV."], "caution": "Some of these results are doubtful; see the notes after them.", "structure": {"cell": {"a": 7.301, "c": 4.003}, "sites": [["Sc", "3f", 0.4052, 0, 0], ["Sc", "3g", 0.749, 0, 0.5], ["Ir", "1a", 0, 0, 0], ["Ge", "2d", "1/3", "2/3", 0.5]], "relaxed_in": "r²SCAN", "starting_structure": "a calculated one from the Open Quantum Materials Database"}, "values": {"magnetic_order": "ferromagnetic", "kind_of_order_is_decided_in_this_method": true, "net_moment_μB_per_formula_unit": 1.62, "magnetisation_T": 0.1, "site_moments_μB": {"Sc1": 0.21, "Sc2": 0.12, "Ge": -0.04}, "spin_polarisation_at_fermi_level_percent": 73, "with_spin_orbit": {"sizes_of_spin_moments_μB": {"Sc": 0.17}, "net_spin_moment_μB_per_formula_unit": 1.7}, "without_it_on_the_same_k_points": {"sizes_of_spin_moments_μB": {"Sc": 0.17}, "net_spin_moment_μB_per_formula_unit": 1.71}, "list_of_orders": [{"order": "parallel spins", "energy_meV_per_magnetic_atom": 0}, {"order": "no moments", "energy_meV_per_magnetic_atom": 13.9}]}, "ground_state": {"method": "r²SCAN", "program": "dft", "energy_above_hull_meV_per_atom": 53}, "notes_on_the_results": {"notes": ["By their coarse meshes of k-points, the list's energies can be several meV off.", "DFT often gives a metal weak moments that the real one lacks, so this one's may not be real.", "This is the lowest state found from seven collinear starts. The list's distances and energies, per Sc, are from rougher runs with fewer k-points, on the structure relaxed from parallel spins. With the two compared states relaxed and with the full k-points, the best other state lies 13.3 meV per Sc higher."]}}